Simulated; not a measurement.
{"formula": "MgZnSnO4", "space_group": "Imma", "property": "effective masses", "method": {"name": "r²SCAN without spin–orbit coupling or phonons, as the bare bands' conductivity masses, averaged over each edge's carriers at 300 K", "program": "The DFT code and BoltzTraP2 26.3.1", "known_error": "In our tests against HSE06 with spin–orbit coupling, r²SCAN's mean masses were 8% off for the electrons of 12 semiconductors and 13% off for the holes of nine, which were mostly too light."}, "notes": ["A carrier's mass is the harmonic mean over directions.", "The distance to the next band is the least at one k-point, among the states within 0.1 eV of the edge.", "Coordinates of k are in the reciprocal axes of the conventional cell.", "The remaining notes are on the crystal's structure and ground state.", "The gap in r²SCAN is typically 20 to 30% too narrow, by our tests."], "structure": {"cell": {"a": 6.007, "b": 6.22, "c": 8.587}, "sites": [["Mg", "4c", 0.25, 0.25, 0.25], ["Zn", "4e", 0, 0.25, 0.6409], ["Sn", "4a", 0, 0, 0], ["O", "8h", 0, 0.0193, 0.2363], ["O", "8i", 0.2337, 0.25, 0.0043]], "relaxed_in": "r²SCAN", "starting_structure": "a calculated one from the Alexandria database"}, "values": {"electron_mass_mₑ": 0.29, "electron_masses_by_direction_mₑ": {"along c": 0.28, "along a": 0.29, "along b": 0.29}, "electron_density_of_states_mass_mₑ": 0.28, "effective_density_of_conduction_states_at_300_K_per_cm3": 3.7e+18, "conduction_bottom_at": "Γ", "distance_to_the_next_conduction_band_eV": 2.97, "hole_mass_mₑ": 2.3, "hole_masses_by_direction_mₑ": {"along a": 1.0, "along c": 5.1, "along b": 12}, "hole_density_of_states_mass_mₑ": 6.3, "effective_density_of_valence_states_at_300_K_per_cm3": 3.9e+20, "valence_top_at": "near k = (0, 0.26, 0)", "distance_to_the_next_valence_band_eV": 0.01}, "ground_state": {"method": "r²SCAN", "program": "dft", "energy_above_hull_meV_per_atom": 0, "magnetic_order": "none"}, "notes_on_the_results": {"notes": ["The valence band comes within 0.02 eV of its top at Γ too."]}, "run_times": {"this_property": ["r²SCAN single point with band energies, 2 runs (14 atoms, 4×4×4 k-mesh): 7 s (bands at 1 k-point) and 10 s (bands at 64 k-points) on 4 vCPUs (AMD EPYC).", "r²SCAN single point with band energies, 5 runs (14 atoms, 4×4×4 k-mesh): from 7 s to 9 s (both of those: bands at 320 k-points) on 16 vCPUs (AMD EPYC), summing to 41 s.", "BoltzTraP2, band interpolation and Boltzmann transport (14 atoms, 9 bands, 675 irreducible k-points): 27 s on 4 vCPUs (AMD EPYC).", "Together these used 14 vCPU-minutes."]}}